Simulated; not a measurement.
{"formula": "GeBr2F10", "space_group": "P2_1/c", "property": "surface energy and band edges", "of": {"face": "(0 1 1)", "termination": "F (out of 3 F), with F at 0.72 Å, Br at 1.51 Å, F at 1.93 Å, F at 2.34 Å, 2 F (out of 3 F) at 2.76 Å and BrF at 2.97 Å beneath it as cut"}, "method": {"name": "r²SCAN+rVV10 on a slab, with HSE06 for the band edges that are marked so", "program": "dft", "known_error": "In our tests on ten faces, ionisation energies were on average 0.4 eV off in HSE06 and 0.8 in r²SCAN, and up to 1.1 and 1.7 too low (MgO), and seven faces' affinities 0.3 and 0.4 eV off on average, and up to 0.9 and 1.2; the surface energy is untested."}, "notes": ["Layers, chains or molecules can stay where the learned potential left them, with forces under the limit, so the outer atoms' moves are unsure.", "The cut isn't flat, but goes round some atoms.", "The cut breaks no bond between nearest neighbours.", "The slab is bare and stoichiometric. A learned potential (PET-OMat) chose its cut and starting positions, from which r²SCAN+rVV10 relaxed it, with its middle held. A reconstruction may have been missed.", "The remaining notes are on the crystal's structure and ground state.", "The gap of a halide in r²SCAN+rVV10 is typically 25 to 35% too narrow, by our tests."], "values": {"surface_energy_J_per_m2": 0.15, "ionisation_energy_eV": 8.65, "electron_affinity_eV": 5.09, "ionisation_energy_hse06_eV": 9.58, "electron_affinity_hse06_eV": 4.65, "gap_at_face_eV": 3.56, "tensile_surface_stress_averaged_over_directions_N_per_m": 0.1, "outer_atoms_move_out_from_slab_middle_A": {"F": -0.03}}, "structure": {"cell": {"a": 5.045, "b": 12.551, "c": 6.46, "beta": 115.41}, "sites": [["Ge", "2a", 0, 0, 0], ["Br", "4e", 0.317, 0.1374, 0.6628], ["F", "4e", 0.0104, 0.1823, 0.4226], ["F", "4e", -0.0093, 0.0403, 0.7229], ["F", "4e", 0.2873, 0.5979, 0.5358], ["F", "4e", 0.2692, 0.0951, 0.1425], ["F", "4e", 0.4469, 0.7141, 0.9101]], "relaxed_in": "r²SCAN+rVV10", "starting_structure": "a calculated one from the Materials Project", "slab": {"atoms": 104, "thickness_A": 21.2, "surface_cell": {"a": 5.05, "b": 14.03, "gamma": 80.7}}}, "ground_state": {"method": "r²SCAN+rVV10", "program": "dft", "energy_above_hull_meV_per_atom": 0, "magnetic_order": "none"}, "run_times": {"this_property": ["The learned potential PET-OMat, first guess at the structure, which DFT may not use (26 atoms): 20 s on 4 vCPUs (AMD EPYC).", "The learned potential PET-OMat, screening and relaxations of candidate slabs, 4 runs: from 2.2 min (at most 128 atoms, 1 face) to 12 min (at most 128 atoms, 12 faces) on 16 vCPUs (AMD EPYC), summing to 24 min.", "r²SCAN+rVV10 relaxation in a fixed cell, 6 runs (cell with vacuum): from 32 s (52 atoms, 12 k-points, 6 steps) to 2.6 min (104 atoms, 8 k-points, 5 steps) on 16 vCPUs (Intel Xeon), summing to 10 min.", "r²SCAN+rVV10 single point, 3 runs (26 atoms): from 22 s (6 k-points, cell with vacuum) to 43 s (16 k-points, cell with vacuum) on 4 vCPUs (Intel Xeon), summing to 94 s.", "r²SCAN+rVV10 single point, 9 runs: from 13 s (26 atoms, 40 k-points) to 89 s (104 atoms, 8 k-points, cell with vacuum) on 16 vCPUs (Intel Xeon), summing to 6.2 min.", "r²SCAN+rVV10 single point with band energies, 3 runs (cell with vacuum): from 88 s (52 atoms, 16 k-points, bands at 29 k-points) to 2.8 min (104 atoms, 8 k-points, bands at 18 k-points) on 16 vCPUs (Intel Xeon), summing to 6.2 min.", "r²SCAN+rVV10 single point with band energies, 2 runs (26 atoms, bands at 1 k-point): 19 s (12 k-points) and 20 s (20 k-points) on 4 vCPUs (Intel Xeon).", "HSE06 single point with band energies (26 atoms, 12 k-points, bands at 2 k-points): 20 s on 16 vCPUs (Intel Xeon).", "HSE06 single point, 3 runs (cell with vacuum): from 55 s (26 atoms, 6 k-points) to 2.6 min (78 atoms, 3 k-points) on 16 vCPUs (Intel Xeon), summing to 5.9 min.", "Together these used 14 vCPU-hours.", "These runs were for 3 cuts of its faces together."]}}